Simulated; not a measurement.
{"formula": "Sb2S3", "space_group": "Pnma", "property": "a dopant's or impurity's charge states, levels and formation energy", "of": {"defect": "C on Sb's site", "site": ["Sb", "4c", 0.3524, 0.25, 0.9652]}, "series": ["Guests on Sb's site in Sb2S3 (Pnma)", "C on Sb's site in different crystals"], "results": {"r²SCAN+rVV10": {"method": {"name": "r²SCAN+rVV10 supercell at one k-point, searched from several starting structures in PBEsol, corrected for its size, and set against HSE06's band edges, with the energies of the states that are stable or nearly so from a larger supercell of 120 atoms at four k-points", "program": "VASP 6.6.1 for the supercells and the alignment of the band edges, and our DFT code for the host's permittivities, gap in HSE06 and competing phases, with our own scripts for the search, the relaxations and the size correction", "known_error": "As it's run here, 23 levels of single acceptors were 0.20 eV from measured ones on average, or 48% of their mean depth, and mostly too deep. It gave no value for 1 more, which may be the harder ones. The tests of the method as it's run here weren't blind: the calculation, and our rules for which values count, were refined after results on those cases had been seen, though nothing was fitted to them. With earlier builds and no larger supercell, a blind test missed our pass mark on 15 acceptors, whose depths were 0.20 eV from measured ones on average (75% of the mean depth), and mostly too large. Formation energies were checked only for 8 interstitial 3d metals in Si, and were 0.43 eV (16%) from measured ones on average, and mostly too low.", "formation_energies": "They are VASP's, all raised by 0.07 eV, which is our DFT code's difference from it on single points at a charge of +1, each with its own elements. That is because VASP's PAW files here are lighter."}, "values": {"host_band_gap_in_HSE06_eV": 1.83, "stable_charges": [1, 0, -1], "transition_levels": [{"charges": "+1/0", "above_valence_band_eV": 1.29, "below_conduction_band_eV": 0.54}, {"charges": "0/-1", "above_valence_band_eV": 1.56, "below_conduction_band_eV": 0.27}], "formation_energy_with_fermi_level_at_valence_band_top_eV": {"+1": 1.2, "0": 2.5, "-1": 4.05}, "formation_energy_with_fermi_level_in_mid_gap_eV": 2.12, "growth_for_these_energies": {"favours_the_defect": "most", "chemical_potentials_from_elements_at_0_K_eV": {"C": 0.0, "Sb": -0.8}, "in_equilibrium_with": ["elemental C", "elemental S"]}, "unpaired_electrons": {"+1": 0, "0": 1, "-1": 0}}, "bader_charges": {"method": "Bader's partition of r²SCAN+rVV10's density in our DFT code, on VASP's structures and spins, in units of e. They are usually much smaller than formal charges.", "by_the_cell's_charge": {"+1": {"guest": -0.52, "atom_that_it_replaces": 1.29, "nearest_neighbours": [{"element": "S", "count": 3, "mean_charge": -0.14, "in_the_perfect_crystal": -0.84}]}, "0": {"guest": -0.46, "atom_that_it_replaces": 1.29, "nearest_neighbours": [{"element": "S", "count": 3, "mean_charge": -0.26, "in_the_perfect_crystal": -0.84}]}, "−1": {"guest": -0.49, "atom_that_it_replaces": 1.29, "nearest_neighbours": [{"element": "S", "count": 3, "mean_charge": -0.31, "in_the_perfect_crystal": -0.84}]}}}, "second_code": {"method": "Our DFT code repeated the stable states in r²SCAN+rVV10 as single points on VASP's structures and spins, with its own PAW files and its own energies of the elements. It then searched each for a lower electronic state, with the spin free and the atoms held. The structures, the band edges, any change in a larger supercell and any hydrogen-like estimate are taken from the first calculation, so those aren't checked.", "levels_above_valence_band": {"(+1/0)": {"VASP_eV": 1.29, "dft_eV": 1.3, "difference_as_percent_of_the_gap": 0.5}, "(0/−1)": {"VASP_eV": 1.56, "dft_eV": 1.55, "difference_as_percent_of_the_gap": -0.3}}, "formation_energy_from_the_elements_in_mid_gap": {"VASP_eV": 2.85, "dft_eV": 2.91, "difference_as_percent": 2.4}, "search_by_charge": {"+1": "It found no state more than 0.05 eV lower.", "0": "It found no state more than 0.05 eV lower.", "−1": "It found no state more than 0.05 eV lower."}}, "g0w0": {"method": "Our DFT code ran G₀W₀ from r²SCAN, without spin–orbit coupling, on the host's own cell, with a k-mesh of 4×2×2, and on the defect's closed shells, with the supercell's 60 sites and one k-point. A closed shell's quasiparticle gives the level with the atoms held, and our own code corrects that for the cell's size, taking its charge as a point. VASP's energy of the relaxation that follows is added where an electron leaves, and subtracted where one arrives. A level that takes several electrons at once is the mean of its steps. These levels weren't converged in the cell's size or checked against measurements, and a d or f level can depend strongly on the functional from which G₀W₀ starts.", "host's_gap_eV": 1.91, "levels": {"(+1/0)": {"r²SCAN+rVV10's_level_as_percent_of_HSE06's_gap": 71, "G₀W₀'s_level_above_its_valence_band_eV": 1.44, "as_percent_of_its_gap": 75, "steps": [{"from_charge": 1, "to_charge": 0, "G₀W₀'s_level_with_the_atoms_held_eV": 1.85, "r²SCAN+rVV10's_relaxation_energy_eV": 0.38, "change_in_a_larger_supercell_eV": -0.04}]}, "(0/−1)": {"r²SCAN+rVV10's_level_as_percent_of_HSE06's_gap": 85, "G₀W₀'s_level_above_its_valence_band_eV": 1.63, "as_percent_of_its_gap": 86, "steps": [{"from_charge": -1, "to_charge": 0, "G₀W₀'s_level_with_the_atoms_held_eV": 1.34, "r²SCAN+rVV10's_relaxation_energy_eV": 0.29}]}}}}, "HSE06": {"method": {"name": "HSE06 supercell at one k-point, with the atoms relaxed from where r²SCAN+rVV10 left them after a search in PBEsol, and corrected for its size, with r²SCAN+rVV10's changes of energy in a larger supercell of 120 atoms at four k-points", "program": "Our DFT code, after the semilocal runs in VASP 6.6.1, with our own scripts for the search, the relaxations and the size correction", "known_error": "As it's run here, 22 levels of single acceptors were 0.12 eV from measured ones on average, or 29% of their mean depth. It gave no value for 2 more, which may be the harder ones. The tests of the method as it's run here weren't blind: the calculation, and our rules for which values count, were refined after results on those cases had been seen, though nothing was fitted to them."}, "values": {"host_band_gap_eV": 1.84, "stable_charges": [1, 0, -1], "transition_levels": [{"charges": "+1/0", "above_valence_band_eV": 1.38, "below_conduction_band_eV": 0.46}, {"charges": "0/-1", "above_valence_band_eV": 1.57, "below_conduction_band_eV": 0.27}]}}, "DD-RSH-CAM": {"method": {"name": "DD-RSH-CAM supercell at one k-point, with the atoms relaxed from where r²SCAN+rVV10 left them after a search in PBEsol, and corrected for its size, with r²SCAN+rVV10's changes of energy in a larger supercell of 120 atoms at four k-points", "program": "Our DFT code, after the semilocal runs in VASP 6.6.1, with our own scripts for the search, the relaxations and the size correction", "known_error": "As it's run here, 20 levels of single acceptors were 0.53 eV from measured ones on average, or 122% of their mean depth, and mostly too deep. We count that as a miss. It gave no value for 4 more, which may be the harder ones. The tests of the method as it's run here weren't blind: the calculation, and our rules for which values count, were refined after results on those cases had been seen, though nothing was fitted to them."}, "values": {"host_band_gap_eV": 1.81, "stable_charges": [1, 0, -1], "transition_levels": [{"charges": "+1/0", "above_valence_band_eV": 1.36, "below_conduction_band_eV": 0.45}, {"charges": "0/-1", "above_valence_band_eV": 1.58, "below_conduction_band_eV": 0.23}], "capture_of_a_carrier": {"check_of_the_relaxation_energy": {"method": "r²SCAN+rVV10 in VASP, on its own structures, corrected for each cell's size", "in_the_first_supercell_at_one_k_point_eV": 0.29, "in_120_atoms_with_four_k_points_eV": 0.31}, "charge_before": -1, "captures": "hole", "zero_phonon_line_eV": 1.58, "relaxation_energy_eV": 0.31, "mean_phonon_energy_meV": 36, "huang_rhys_factor": 8.8, "classical_barrier_to_nonradiative_capture_eV": 1.28, "emission_peak_if_radiative_eV": 1.27, "emission_width_at_300_K_eV": 0.32}}}}, "formation_energy_from_the_elements_in_mid_gap": {"about": "The guest comes from its element at 0 K, and any atom that it replaces returns to its own, so no compound limits their chemical potentials. The Fermi level is in the middle of HSE06's gap, and each method has its own lowest charge there. The elements have r²SCAN's structures and magnetic orders in each method, but for weak moments and moves worth under 0.05 eV, and any change that r²SCAN found in a larger supercell is added in each. Unless it's noted otherwise, the r²SCAN and rev-vdW-DF2 values are VASP's, shifted by our DFT code's difference from it on single points in r²SCAN. The HSE06 value comes from the same code and supercells as its levels, with no dispersion forces. The rev-vdW-DF2 value comes from single points in VASP on r²SCAN's structures and spins, at each charge within 0.5 eV of the lowest in r²SCAN. HSE06's and rev-vdW-DF2's formation energies haven't been checked against measurements.", "r²SCAN+rVV10": {"program": "VASP, shifted towards our DFT code", "charge": 1, "energy_eV": 2.91}, "HSE06": {"program": "our DFT code", "charge": 1, "energy_eV": 2.68, "by_charge_with_fermi_level_at_valence_band_top_eV": {"+1": 1.76, "0": 3.14, "−1": 4.71}}, "rev-vdW-DF2": {"program": "VASP, shifted towards our DFT code", "charge": 1, "energy_eV": 2.89}, "agreement": {"on_the_sign": "they agree", "spread_eV": 0.23, "spread_as_percent_of_the_mean_size": 8}}, "explaining_quantities": {"about": "These are for the first supercell, and the charges that came out stable, except those whose energy is only an estimate. Each functional relaxes from the last one's structure, and stops once it's predicted to gain under 8 meV more (16 in r²SCAN, after its first step), so distances may be a few hundredths of an Å off its own minimum, or still the last one's. One k-point can split bonds that should be equal, by as much as 6% for a soft centre in a narrow gap, and so a splitting of that size doesn't show a real distortion. A guest's move off its site may be false too. Orbitals are Kohn–Sham ones at the supercell's one k-point, which misses the band edges, and count from that functional's own valence-band top with no correction for the cell's charge, so they aren't transition levels. The nearest atoms needn't all be bonded.", "host_band_edges_on_r²SCAN+rVV10's_structure_with_the_mean_potentials_aligned": {"r²SCAN+rVV10": {"valence_band_top_eV": 0.0, "conduction_band_bottom_eV": 1.45}, "HSE06": {"valence_band_top_eV": -0.23, "conduction_band_bottom_eV": 1.6}}, "host_static_permittivity_in_r²SCAN_principal_values": [11.1, 76.5, 126.2], "r²SCAN+rVV10": {"moments_and_shares": "within VASP's atomic spheres", "nearest_atoms_of_the_replaced_atom_Å": {"S": [2.47, 2.68, 2.68, 2.84, 2.85]}, "by_charge": {"+1": {"nearest_atoms_Å": {"S": [1.71, 1.72, 1.72, 3.34], "Sb": [3.13]}, "guest_off_its_site_Å": 1.34, "largest_move_of_a_host_atom_Å": 0.59, "the_cell's_moment_μB": 0, "highest_filled_orbital": {"eV": -0.1, "percent_on_the_guest": 0}, "lowest_empty_orbital": {"eV": 1.33, "percent_on_the_guest": 26}}, "0": {"nearest_atoms_Å": {"S": [1.73, 1.74, 1.75], "Sb": [3.16, 3.18]}, "guest_off_its_site_Å": 1.26, "largest_move_of_a_host_atom_Å": 0.56, "the_cell's_moment_μB": 1, "moment_on_the_guest_μB": 0.29, "highest_filled_orbital": {"eV": 0.82, "percent_on_the_guest": 28}, "lowest_empty_orbital": {"eV": 1.53, "percent_on_the_guest": 19}}, "-1": {"nearest_atoms_Å": {"S": [1.73, 1.73, 1.77], "Sb": [3.23, 3.25]}, "guest_off_its_site_Å": 1.14, "largest_move_of_a_host_atom_Å": 0.6, "the_cell's_moment_μB": 0, "highest_filled_orbital": {"eV": 1.13, "percent_on_the_guest": 30}, "lowest_empty_orbital": {"eV": 1.77, "percent_on_the_guest": 1}}}}, "HSE06": {"moments_and_shares": "Hirshfeld's and Voronoi's, in our DFT code", "nearest_atoms_of_the_replaced_atom_Å": {"S": [2.44, 2.67, 2.67, 2.82, 2.83]}, "by_charge": {"+1": {"nearest_atoms_Å": {"S": [1.69, 1.71, 1.73, 3.34], "Sb": [3.07]}, "guest_off_its_site_Å": 1.35, "largest_move_of_a_host_atom_Å": 0.62, "the_cell's_moment_μB": 0, "highest_filled_orbital": {"eV": -0.17, "percent_on_the_guest": 0}, "lowest_empty_orbital": {"eV": 1.8, "percent_on_the_guest": 19}}, "0": {"nearest_atoms_Å": {"S": [1.73, 1.74, 1.74], "Sb": [3.13, 3.16]}, "guest_off_its_site_Å": 1.25, "largest_move_of_a_host_atom_Å": 0.56, "the_cell's_moment_μB": 1, "moment_on_the_guest_μB": 0.37, "highest_filled_orbital": {"eV": 0.8, "percent_on_the_guest": 24}, "lowest_empty_orbital": {"eV": 1.93, "percent_on_the_guest": 18}}, "-1": {"nearest_atoms_Å": {"S": [1.72, 1.73, 1.75], "Sb": [3.21, 3.22]}, "guest_off_its_site_Å": 1.12, "largest_move_of_a_host_atom_Å": 0.61, "the_cell's_moment_μB": 0, "highest_filled_orbital": {"eV": 1.17, "percent_on_the_guest": 28}, "lowest_empty_orbital": {"eV": 2.2, "percent_on_the_guest": 0}}}}, "DD-RSH-CAM": {"moments_and_shares": "Hirshfeld's and Voronoi's, in our DFT code", "nearest_atoms_of_the_replaced_atom_Å": {"S": [2.44, 2.67, 2.67, 2.82, 2.83]}, "by_charge": {"+1": {"nearest_atoms_Å": {"S": [1.69, 1.7, 1.72, 3.35], "Sb": [3.08]}, "guest_off_its_site_Å": 1.35, "largest_move_of_a_host_atom_Å": 0.63, "the_cell's_moment_μB": 0, "highest_filled_orbital": {"eV": -0.18, "percent_on_the_guest": 0}, "lowest_empty_orbital": {"eV": 1.82, "percent_on_the_guest": 17}}, "0": {"nearest_atoms_Å": {"S": [1.73, 1.73, 1.73], "Sb": [3.14, 3.17]}, "guest_off_its_site_Å": 1.25, "largest_move_of_a_host_atom_Å": 0.57, "the_cell's_moment_μB": 1, "moment_on_the_guest_μB": 0.37, "highest_filled_orbital": {"eV": 0.77, "percent_on_the_guest": 23}, "lowest_empty_orbital": {"eV": 1.95, "percent_on_the_guest": 16}}, "-1": {"nearest_atoms_Å": {"S": [1.72, 1.72, 1.75], "Sb": [3.22, 3.23]}, "guest_off_its_site_Å": 1.12, "largest_move_of_a_host_atom_Å": 0.61, "the_cell's_moment_μB": 0, "highest_filled_orbital": {"eV": 1.15, "percent_on_the_guest": 27}, "lowest_empty_orbital": {"eV": 2.18, "percent_on_the_guest": 1}}}}}, "structure": {"host": {"relaxed_in": "r²SCAN+rVV10", "relaxed_by": "our DFT code", "cell": {"a": 11.467, "b": 3.841, "c": 11.223}, "sites": [["Sb", "4c", 0.029, 0.25, 0.1735], ["Sb", "4c", 0.3524, 0.25, 0.9652], ["S", "4c", 0.0497, 0.25, 0.6223], ["S", "4c", 0.2047, 0.25, 0.3092], ["S", "4c", 0.3759, 0.25, 0.561]], "starting_structure": "a calculated one from the Materials Project"}, "defect_in_r²SCAN+rVV10": {"supercell_vectors_Å": [[0.0, 0.0, -11.223], [0.0, -11.467, 0.0], [-11.522, 0.0, 0.0]], "the_16_nearest_atoms_from_the_guest_by_charge_Å": {"+1": [["S", -1.42, -0.93, -0.21], ["S", -0.02, 1.7, 0.22], ["S", 1.46, -0.81, -0.4], ["Sb", 1.89, 1.15, -2.21], ["S", -0.05, -0.07, -3.34], ["Sb", -1.95, 1.27, -2.41], ["S", -1.87, 0.76, 3.1], ["Sb", -3.49, -0.28, 1.43], ["S", 1.91, 0.74, 3.25], ["Sb", 1.97, 2.96, 2.2], ["S", 1.87, -2.96, 2.32], ["Sb", -1.95, 3.03, 2.17], ["S", -3.79, 1.93, 0.35], ["S", -1.99, -2.98, 2.35], ["S", 3.84, 1.9, 0.36], ["Sb", 4.07, -0.36, 1.37]], "0": [["S", 1.47, -0.82, -0.41], ["S", -1.47, -0.82, -0.42], ["S", 0.0, 1.74, 0.15], ["Sb", 1.92, 1.06, -2.27], ["Sb", -1.95, 1.08, -2.27], ["S", -0.02, -0.11, -3.42], ["S", -1.92, 0.68, 3.04], ["S", 1.93, 0.69, 3.05], ["Sb", -3.69, -0.35, 1.31], ["Sb", 3.74, -0.34, 1.33], ["Sb", -1.9, 2.91, 2.03], ["Sb", 1.92, 2.92, 2.03], ["S", 1.9, -3.03, 2.24], ["S", -1.95, -3.04, 2.24], ["S", -3.83, 1.86, 0.23], ["S", 3.83, 1.87, 0.25]], "-1": [["S", -1.46, -0.76, -0.53], ["S", 1.46, -0.77, -0.51], ["S", 0.0, 1.77, 0.04], ["Sb", 1.95, 1.06, -2.35], ["Sb", -1.98, 1.07, -2.34], ["S", -0.01, -0.07, -3.53], ["S", -1.93, 0.7, 2.88], ["S", 1.91, 0.71, 2.9], ["Sb", 3.62, -0.36, 1.2], ["Sb", -3.65, -0.37, 1.18], ["Sb", -1.84, 2.91, 1.83], ["Sb", 1.86, 2.92, 1.84], ["S", 1.89, -3.01, 2.12], ["S", -1.95, -3.01, 2.13], ["S", 3.82, 1.85, 0.11], ["S", -3.84, 1.83, 0.09]]}}}, "notes": {"on all the methods": ["Charges from +1 to −1 were calculated, in a supercell of 60 atoms whose images lie 11.2 Å apart. There, at one mean-value k-point, away from Γ, VASP relaxed 76 defect structures with PBEsol, and then, with r²SCAN+rVV10, the best at each charge that the defect held. A relaxation stops, often at its first step in the second functional, once it is predicted to gain under 4 meV more in the first or 8 meV in the second (16 after its first step), and that gain is counted. One that runs out of steps may have up to 50 meV left. The size correction (after Kumagai and Oba) uses a static permittivity of 11 to 126 by axis. Of the structures in PBEsol, 36 began from random distortions on the reported site, at charges of +1, 0 and −1. Where PBEsol left other forms near the best there, the lowest few were relaxed in r²SCAN+rVV10 too. Last, two in PBEsol began from the best structure of a nearby charge. That stage found no clearly lower state that is counted. Each of two sites of Sb had its own search through the charges. The numbers here are for the site Sb2, on which the defect costs least in r²SCAN+rVV10, to within 0.05 eV, at a charge of 0.", "The levels on the other site are only for information, and are from r²SCAN+rVV10's energies in the first supercell, counted from HSE06's valence-band top. On Sb1 it costs 0.01 eV more in mid-gap, and has (+1/−3) at 1.43 eV.", "Only the nearest neighbours are listed, so longer bonds may be left out.", "An element's sites are numbered in the order in which the structure lists them.", "Every value leaves out spin–orbit coupling, which in r²SCAN+rVV10 narrows the host's gap by 0.06 eV (4%).", "The host was relaxed with its symmetry kept. On a coarser k-mesh that both codes took, VASP's gap with the supercell's PAW files differs from our DFT code's in HSE06 by −0.042 eV (−2.3%), and in DD-RSH-CAM by −0.082 eV (−4.5%). The conduction-band bottom is set by our DFT code's gap, so depths below it from VASP's cells would change by as much against VASP's own.", "DD-RSH-CAM's share of exact exchange comes from the electronic permittivity in r²SCAN, and wasn't made self-consistent. Fitted to the screening in the random-phase approximation on r²SCAN's bands, its inverse range is 1.24 Å⁻¹.", "The search can still miss a lower structure. In 91 settled defects of a random sample, twelve further random starting structures at each charge that they held lowered the least energy at some Fermi level by over 0.1 eV in 11, in r²SCAN's first supercell. The median of those falls was 0.4 eV (17% of the gap), and the largest 1.9 eV. Counting unstable charges too, 27 of 424 states fell by over 0.1 eV. This record's values include no such further random structures.", "To scale any error here, 0.1 eV is 5.5% of this crystal's gap in HSE06. The tests and other runs of ours that the methods' notes cite mostly used earlier builds of the programs."], "on r²SCAN+rVV10": ["Aligned by the mean electrostatic potential, HSE06's valence-band top lies 0.23 eV below r²SCAN+rVV10's, and its conduction-band bottom 0.15 eV above r²SCAN+rVV10's, whose gap is 1.45 eV with the supercell's settings. Unless it is said below, a deep level stays put while those edges move, so its depth changes by that edge's shift.", "With r²SCAN+rVV10, VASP also relaxed the states that are stable or nearly so in a larger supercell, of 120 atoms whose images lie 16.0 Å apart, and corrected them likewise. That changed their energies by −0.11 eV at +1, −0.15 eV at 0 and −0.15 eV at −1. In that cell they and the perfect crystal were last relaxed with four k-points in place of one, which by itself changed their energies by up to 0.02 eV. The results include those changes, while the structures and the relaxation that follows a capture are the first cell's. Any other charge takes the change of the nearest one that was repeated. A still larger cell might move the formation energy by up to as much again, either way.", "At a charge of −1, it has 3 S at 1.73 to 1.77 Å, where Sb had 5 S at 2.47 to 2.84 Å (of which 2 S are now 3.54 Å away), and lies 1.1 Å off the site. At a charge of 0, with one unpaired electron and 49% of the atoms' spin on one C, it has 3 S at 1.74 Å, where Sb had 5 S at 2.47 to 2.84 Å (of which 2 S are now 3.66 Å away), and lies 1.3 Å off the site. At a charge of +1, it has 3 S at 1.71 Å, where Sb had 5 S at 2.47 to 2.84 Å (of which 2 S are now 3.70 to 3.84 Å away), and lies 1.3 Å off the site.", "Of that relaxation, 0.13 eV is the correction for the cell's size, mostly for the ions' polarisation beyond it. The motion and its forces are only those within the cell. By the forces that set off that motion, the phonons' mean energy is 40 meV, and so the Huang–Rhys factor is 7.2. That makes the band 0.25 eV wide at half its height in the cold, and 0.31 eV at 300 K. The two states' parabolas cross 1.4 eV up, which is the classical barrier to capture without light. Any error in HSE06's gap passes into these energies. Stiff modes rule the phonons' mean energy, so the Huang–Rhys factor is a lower bound. In our tests of an earlier version of this method in GaN, emission peaks were 0.15 to 0.9 eV too low, or 4 to 26% of its gap.", "The chemical potentials rest on energies at 0 K in r²SCAN+rVV10, by our DFT code, of the elements, the host and any competing phases, each relaxed within its symmetry and searched for lower magnetic states in small cells. Those phases were picked from lists of known and predicted crystals by earlier calculations and learned potentials' estimates, so one may have been missed. Unmeasured cells that seem to be only the host with a little of the guest weren't counted."], "on HSE06": ["Our DFT code then relaxed the perfect cell and three of the defect's structures in HSE06, on the same lattice but without dispersion forces. The perfect cell's atoms moved by up to 0.03 Å, which gained 0.14 eV, and the defect's structures were given the same moves beforehand. The valence-band top and the gap of 1.84 eV are HSE06's by our DFT code for the crystal's own cell, whose atoms were relaxed likewise, but on a k-mesh and with its symmetry kept. That widened the gap by 0.01 eV.", "At each structure's end our DFT code searched for a lower electronic state, with the net spin free. The atoms were held in that search, so it can miss a state that is lower only once they have moved. For the states that count it found none more than 0.03 eV lower.", "With r²SCAN+rVV10, VASP also relaxed the states that are stable or nearly so in a larger supercell, of 120 atoms whose images lie 16.0 Å apart, and corrected them likewise. That changed their energies by −0.11 eV at +1, −0.15 eV at 0 and −0.15 eV at −1. In that cell they and the perfect crystal were last relaxed with four k-points in place of one, which by itself changed their energies by up to 0.02 eV. HSE06 wasn't run in that cell, and its energies at those charges are given the same changes. Any other charge takes the change of the nearest one that was repeated.", "At a charge of −1, it has 3 S at 1.72 to 1.75 Å, where Sb had 5 S at 2.43 to 2.83 Å (of which 2 S are now 3.51 Å away), and lies 1.1 Å off the site. At a charge of 0, with one unpaired electron and 37% of the atoms' spin on one C, it has 3 S at 1.73 Å, where Sb had 5 S at 2.43 to 2.83 Å (of which 2 S are now 3.62 to 3.65 Å away), and lies 1.3 Å off the site. At a charge of +1, it has 3 S at 1.69 to 1.73 Å, where Sb had 5 S at 2.43 to 2.83 Å (of which 2 S are now 3.66 to 3.82 Å away), and lies 1.4 Å off the site.", "The defect's own relaxation in HSE06 gained 0.08 eV at +1, 0.04 eV at 0 and 0.03 eV at −1.", "Of that relaxation, 0.14 eV is the correction for the cell's size, mostly for the ions' polarisation beyond it. The motion and its forces are only those within the cell. By the forces that set off that motion, the phonons' mean energy is 35 meV, and so the Huang–Rhys factor is 9.7. That makes the band 0.26 eV wide at half its height in the cold, and 0.33 eV at 300 K. The two states' parabolas cross 1.1 eV up, which is the classical barrier to capture without light. Any error in HSE06's gap passes into these energies. Stiff modes rule the phonons' mean energy, so the Huang–Rhys factor is a lower bound. This hybrid's light, as it's calculated here, wasn't checked against measurement.", "The charge 0 is stable by only 0.10 eV, which is within this method's error, so it may not be stable at all."], "on DD-RSH-CAM": ["Our DFT code then relaxed the perfect cell and three of the defect's structures in DD-RSH-CAM, on the same lattice but without dispersion forces. The perfect cell's atoms moved by up to 0.03 Å, which gained 0.10 eV, and the defect's structures were given the same moves beforehand. The valence-band top and the gap of 1.81 eV are DD-RSH-CAM's by our DFT code for the crystal's own cell, whose atoms were relaxed likewise, but on a k-mesh and with its symmetry kept. That widened the gap by 0.01 eV. DD-RSH-CAM's share of exact exchange falls from 100% at short range to 9% at long range, which is the inverse of the crystal's electronic permittivity, and is half way between at 0.4 Å.", "At each structure's end our DFT code searched for a lower electronic state, with the net spin free. The atoms were held in that search, so it can miss a state that is lower only once they have moved. For the states that count it found none more than 0.03 eV lower.", "With r²SCAN+rVV10, VASP also relaxed the states that are stable or nearly so in a larger supercell, of 120 atoms whose images lie 16.0 Å apart, and corrected them likewise. That changed their energies by −0.11 eV at +1, −0.15 eV at 0 and −0.15 eV at −1. In that cell they and the perfect crystal were last relaxed with four k-points in place of one, which by itself changed their energies by up to 0.02 eV. DD-RSH-CAM wasn't run in that cell, and its energies at those charges are given the same changes. Any other charge takes the change of the nearest one that was repeated.", "As the Fermi level rises through the gap, the defect's charge goes from +1 to 0, then −1. (+1/0) lies 1.36 eV above the valence-band top and 0.45 eV below the conduction-band bottom. (0/−1) lies 1.58 eV above the valence-band top and 0.23 eV below the conduction-band bottom.", "That puts (+1/0) 0.54 eV and (0/−1) 0.27 eV below HSE06's conduction-band bottom.", "At a charge of −1, it has 3 S at 1.72 to 1.75 Å, where Sb had 5 S at 2.44 to 2.83 Å (of which 2 S are now 3.52 Å away), and lies 1.1 Å off the site. At a charge of 0, with one unpaired electron and 37% of the atoms' spin on one C, it has 3 S at 1.73 Å, where Sb had 5 S at 2.44 to 2.83 Å (of which 2 S are now 3.62 to 3.65 Å away), and lies 1.3 Å off the site. At a charge of +1, it has 3 S at 1.69 to 1.72 Å, where Sb had 5 S at 2.44 to 2.83 Å (of which 2 S are now 3.67 to 3.83 Å away), and lies 1.3 Å off the site.", "The defect's own relaxation in DD-RSH-CAM gained 0.06 eV at +1, 0.03 eV at 0 and 0.02 eV at −1.", "At a charge of −1 the defect can capture a hole from the valence-band top, which frees 1.58 eV. Of that relaxation, 0.14 eV is the correction for the cell's size, mostly for the ions' polarisation beyond it. The motion and its forces are only those within the cell. By the forces that set off that motion, the phonons' mean energy is 36 meV, and so the Huang–Rhys factor is 8.8. That makes the band 0.25 eV wide at half its height in the cold, and 0.32 eV at 300 K. The two states' parabolas cross 1.3 eV up, which is the classical barrier to capture without light. Any error in DD-RSH-CAM's gap passes into these energies. Stiff modes rule the phonons' mean energy, so the Huang–Rhys factor is a lower bound. This hybrid's light, as it's calculated here, wasn't checked against measurement.", "The charge 0 is stable by only 0.11 eV, which is within this method's error, so it may not be stable at all."]}, "run_times": ["HSE06 single point, with a search for lower states, in our DFT code, 2 runs (60 atoms): 825 to 1,925 s each on 8 vCPUs (Intel Xeon).", "HSE06 relaxation, with a search for lower states, in our DFT code, 4 runs (60 atoms): 405 to 1,622 s each on 8 vCPUs (AMD EPYC, Intel Xeon).", "HSE06 band edges of the host in our DFT code, 2 runs (20 atoms): 37 to 92 s each on 16 vCPUs (AMD EPYC, Intel Xeon).", "HSE06 relaxation of the host's own cell in our DFT code (20 atoms): 162 s on 8 vCPUs (Intel Xeon).", "DD-RSH-CAM single point, with a search for lower states, in our DFT code, 2 runs (60 atoms): 526 to 1,195 s each on 8 vCPUs (Intel Xeon).", "DD-RSH-CAM relaxation, with a search for lower states, in our DFT code, 4 runs (60 atoms): 564 to 1,609 s each on 8 vCPUs (AMD EPYC, Intel Xeon).", "DD-RSH-CAM band edges of the host in our DFT code, 2 runs (20 atoms): 164 to 165 s each on 16 vCPUs (Intel Xeon).", "DD-RSH-CAM relaxation of the host's own cell in our DFT code (20 atoms): 129 s on 8 vCPUs (AMD EPYC).", "HSE06 single point of a reference in our DFT code, 2 runs (2 to 4 atoms): 16 to 23 s each on 8 vCPUs (AMD EPYC).", "r²SCAN+rVV10 single point, with a search for lower states, in our DFT code, 4 runs (60 atoms): 45 to 178 s each on 8 vCPUs (AMD EPYC, Intel Xeon).", "r²SCAN+rVV10 single point of a reference in our DFT code, 2 runs (2 to 4 atoms): 4 to 18 s each on 8 vCPUs (AMD EPYC, Intel Xeon).", "G₀W₀ of the host in our DFT code (20 atoms): 43 s on 16 vCPUs (AMD EPYC).", "G₀W₀ of a doped supercell in our DFT code, 2 runs (60 atoms): 84 to 87 s each on 16 vCPUs (Intel Xeon)."]}